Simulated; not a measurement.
{"formula": "Ca2FeIrO6", "space_group": "C2/m", "property": "Bader charges", "method": {"name": "r²SCAN+U (U = 2.5 eV on Fe), with Bader's analysis of the density", "program": "our DFT code", "known_error": "In our tests on over 100 crystals, our DFT code's and VASP's mean charges of an element differed by 0.01 e in the median, and by about 0.3 e at most, in perchlorates, where our DFT code's match a calculation with all the electrons."}, "notes": ["A Bader charge is not an oxidation state: in a salt it's usually smaller, and in an alloy it also counts how the atoms share the space.", "Our own script averages the atoms' charges, and gives any maximum of the density on a bond between two like atoms of a non-metal or metalloid to those atoms.", "Electrons between the atoms, as in an electride, count as an atom's unless the density has a maximum there.", "The values leave out spin–orbit coupling.", "The remaining notes are on the crystal's structure and ground state.", "The magnetic orders were compared without spin–orbit coupling, which is strong on Ir, and can change which is lowest.", "r²SCAN+U can choose the wrong magnetic order, or give one to a crystal that really has none."], "caution": "The crystal's structure or ground state is in some doubt; see the notes after the results.", "values": {"mean_charges_e": {"Ca": 1.62, "Fe": 1.91, "Ir": 2.04, "O": -1.2}, "mean_basin_volumes_Å3": {"Ca": 11.6, "Fe": 7.4, "Ir": 11.0, "O": 12.2}}, "structure": {"cell": {"a": 9.413, "b": 5.453, "c": 5.492, "beta": 125.47}, "sites": [["Ca", "4i", 0.2496, 0, 0.7341], ["Fe", "2a", 0, 0, 0], ["Ir", "2d", 0, 0.5, 0.5], ["O", "4i", 0.2539, 0, 0.1597], ["O", "8j", 0.052, 0.2516, 0.3051]], "relaxed_in": "r²SCAN+U (U = 2.5 eV on Fe)", "starting_structure": "a calculated one from the Alexandria database"}, "ground_state": {"method": "r²SCAN+U", "program": "our DFT code", "energy_above_hull_meV_per_atom": 25, "magnetic_order": "ferromagnetic"}, "notes_on_the_results": {"notes": ["The remaining notes are on the crystal's structure and ground state.", "Another structure of this formula, one from the Materials Project in space group P2_1/c, lies 21 meV per atom below the crystal.", "The crystal comes out as a metal with its U, which suits insulators: a U favours moments, and an order of charges or orbitals that would open a gap can be missed."]}, "run_times": {"this_property": ["Our DFT code, r²SCAN+U single point with Bader charges (10 atoms, 1,024 k-points, spin-polarised): 47 s on 16 vCPUs (AMD EPYC)."]}}